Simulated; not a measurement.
{"formula": "CuSn4", "space_group": "I4/mmm", "property": "optical response and colour of a metal", "method": {"name": "r²SCAN", "program": "dft", "known_error": "In our tests on 21 metals, its reflectance near 633 nm missed the measured one by 4 percentage points in the median, but by 19 to 28 in copper, TiN and AuAl₂, and in an earlier test by 38 in VN."}, "notes": ["The spectrum is that of independent particles, without local fields or spin–orbit coupling. The free electrons' damping isn't calculated, but taken as 0.1 eV. The transitions between bands are smeared by 0.1 eV, and their lifetimes, which would smooth peaks and dips, are left out.", "A reflectance is a flat surface's at normal incidence, and the colour is that of its mirror reflection in daylight. They and ε are means over polarisations. The film is free-standing and has that mean ε, and the sunlight is AM1.5G. The sphere is far smaller than the wavelength, and a value for a range is a mean over photon energy.", "r²SCAN puts the filled d bands of Cu too high, so any transitions from them begin too low, in a true metal by some tenths of an eV.", "The lowest plasmon is taken as the first energy at which ε₁ rises through zero with an ε₂ under 2, or under 5 if that zero is sharp. The strongest peak of energy loss can lie far higher. Over 8 eV ε₁ often grazes zero, so the plasmon can be many eV wide, and another zero could have counted. Its energy hasn't been tested against measurement.", "The remaining notes are on the crystal's structure and ground state.", "r²SCAN puts grey tin, the reference for Sn, about 0.1 eV per atom too far below white tin, the metal (against the real difference in Mehl et al., arXiv:2010.07168). So a metal's formation energy can be about 0.1 eV too high for each Sn atom, as our fit to measured intermetallics also finds, with a wide scatter. That changes its energy above the hull only where elemental Sn is a competing phase."], "values": {"unscreened_plasma_energy_of_free_electrons_eV": 8.56, "polarisation_of_plasmon_and_onset": "none, as they are those of the mean ε", "lowest_plasmon_eV": 13.54, "interband_onset_eV": null, "reflectance_percent": {"450 nm": 85, "550 nm": 87, "633 nm": 87, "650 nm": 87}, "permittivity_at_633_nm": {"ε1": -32, "ε2": 15}, "interband_ε2": {"0.5 eV": 109, "0.75 eV": 64, "1 eV": 53, "1.25 eV": 37, "1.5 eV": 26, "2 eV": 14, "3 eV": 4.3, "5 eV": 5.4}, "plasmonic_quality_−ε1/ε2_at_633_nm": 2.1, "colour_CIELAB": {"L*": 95, "a*": -1, "b*": 1, "C*": 2}, "sunlight_absorbed_by_an_opaque_piece_percent": 13, "daylight_through_a_10_nm_film_percent": 20, "width_of_hyperbolic_range_eV": 0.0, "absorption_of_a_small_sphere_in_water_um2_per_um3": {"400 to 700 nm": 7.4, "700 to 1350 nm": 1.4}, "mean_interband_ε2_from_800_to_2500_nm": 53}, "structure": {"cell": {"a": 4.429, "c": 12.685}, "sites": [["Cu", "2a", 0, 0, 0], ["Sn", "8g", 0, 0.5, 0.1305]], "relaxed_in": "r²SCAN", "starting_structure": "a guess, made by putting other elements into another crystal's structure, and relaxing or resizing it with learned potentials"}, "ground_state": {"method": "r²SCAN", "program": "dft", "energy_above_hull_meV_per_atom": 128, "magnetic_order": "none"}, "notes_on_the_results": {"notes": ["The free electrons' plasma energy is 8.56 eV (8.5 across c and 8.7 along c). With the transitions between bands, the lowest plasmon lies at 13.54 eV, where the mean ε₁ rises through zero and ε₂, with the free electrons' part, is 0.28.", "Up to 8 eV, the mean ε₂ of the transitions between bands has a local peak of 8.3 at 4.3 eV. It is already over 1 at 0.3 eV, the lowest energy that is looked at, so no onset is given. A clear window, in which it stays under 1 just above the plasmon, is looked for only where the plasmon lies under 5 eV.", "Between 0.5 and 5 eV, a small sphere of it in water absorbs with its most prominent peak at 3.64 eV, where its cross-section for each volume is 79 μm² per μm³ and ε is −4.1 + 3.9i for the polarisation that absorbs most. The sphere's plasmon needs ε₁ near −3.5 and a small ε₂."]}, "run_times": {"this_property": ["r²SCAN single point with independent-particle optics (5 atoms, 512 k-points, 75 bands, k·p interpolation between the k-points): 55 s on 4 vCPUs (AMD EPYC)."]}}